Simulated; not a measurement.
{"material": "Pm-3m NbO(100) on P6₃/mmc Ti₂AlN(0001)", "family": "joints between two conductors", "design": {"substrate": "Ti2AlN", "film": "NbO", "fit": 1}, "method": "One abrupt interface between two stoichiometric slabs in vacuum, at 0 K, with the film strained to the substrate. Indices are on the axes of each space group's standard setting. Each crystal was relaxed beforehand in r²SCAN+rVV10 in VASP. The learned potential PET-MAD ranked its faces and endings, and with D3 chose the arrangement, and but for magnetic metals and some other magnets set the film's thinning and inner displacements and each slab's far face, which DFT holds as they are. r²SCAN+rVV10 in our DFT code (PAW, 480 eV, dipole correction) relaxed up to 6 Å on each side of the interface, and the same atoms of each slab alone, for up to three pairs of endings. The values are those of the pair with the highest work of separation less the cost of its two cuts, which is the potential's less what the bare slabs gain in DFT.", "check_against_measurements": {"summary": "The works were compared with published values for 30 pairs. The 6 pairs of solid elements, whose values rest on estimated surface energies, were 0.27 J/m² off (root mean square), but the 24 of a metal on a carbide, nitride or boride, mostly measured as liquid drops and then raised by 28% (the median by which the solid metals' calculated surface energies exceed their liquids' measured surface tensions), were 1.3 J/m² too high on average, and their differences hardly beat predicting none (1.15 against 1.26 J/m²). The work functions of 41 faces, nearly all of elements, were 0.31 eV off, and 0.11 eV too low on average. Works between other compounds, and the distance, are unchecked. About a fifth of the library was added after this comparison: most of its magnets, ordered alloys and semimetals, every crystal of over 24 atoms, and those with Pr, Nd or a noble gas.", "properties": {"work of separation": {"bar": "missed, with an error in a change of 1.18 J/m², against a bar of 0.45 and 1.44 for predicting no change", "least_change_taken_as_resolved": "1.45 J/m²"}, "contact potential": {"bar": "missed, with an error in a change of 0.41 eV, against a bar of 0.30 and 0.82 for predicting no change", "least_change_taken_as_resolved": "0.45 eV"}}}, "warnings": ["Nothing tests how far the two crystals would react in time, or whether this interface could be grown. Other faces, endings or oxygen contents can give very different values."], "substrate": {"formula": "Ti2AlN", "space_group": "P6_3/mmc", "lattice_lengths_A": [2.975, 2.975, 13.605], "face": "(0001)", "cells_in_the_ending": 1, "outer_planes_before_relaxing": "Ti, N at 1.2 Å, Ti at 2.3 Å", "on_the_relaxed_bare_face": "each element's outermost atom lies at a depth of 0.0 Å for Ti, 1.1 Å for N and 4.5 Å for Al", "bare_work_function_eV": 4.88}, "film": {"formula": "NbO", "space_group": "Pm-3m", "lattice_lengths_A": [4.208, 4.208, 4.208], "face": "(100)", "cells_in_the_ending": 1, "outer_planes_before_relaxing": "Nb₂O, NbO₂ at 2.1 Å", "on_the_relaxed_bare_face": "each element's outermost atom lies at a depth of 0.0 Å for O and 0.3 Å for Nb", "note": "The lattice lengths are the unstrained crystal's, and the bare levels the strained film's.", "bare_work_function_eV": 3.46}, "fit": "5 cells of NbO(100) on 12 of Ti₂AlN(0001), with [011] along [11-20], in 92.0 Å² and 186 atoms; the film is strained by +3.9% and +0.0% in the plane and −0.7% along its normal", "values": {"work_of_separation_J_per_m2": 4.03, "shortest_distance_across_A": 2.43, "contact_potential_eV": -1.41}, "standard_errors": {}, "definitions": {"work_of_separation_J_per_m2": "The energy to part the interface into two relaxed slabs, with the film still strained.", "shortest_distance_across_A": "The shortest distance between an atom of the substrate and one of the film.", "contact_potential_eV": "The film's work function less the substrate's, on the bare faces that join."}, "search": ["the learned potential PET-MAD, with D3's dispersion, relaxed 32 placings of 4 pairs of endings, and has a work of separation of 4.50 J/m² for this one", "Ti₂AlN ends, before relaxing and in one cell of its face, in Ti, N at 1.2 Å, Ti at 2.3 Å", "NbO ends, before relaxing and in one cell of its face, in Nb₂O, NbO₂ at 2.1 Å"], "other_endings": ["in the same DFT with Ti₂AlN ending in Al, Ti at 2.2 Å, which ranks 0.98 J/m² behind: contact potential −0.58 eV and work of separation 3.08 J/m², with a bare work function of 4.04 eV for Ti₂AlN and Nb–Al nearest across (its joined cell's furthest atom, of Al, moved 0.52 Å)", "in the same DFT with NbO ending in NbO₂, Nb₂O at 2.1 Å, which ranks 1.70 J/m² behind: contact potential −1.68 eV and work of separation 2.43 J/m², with a bare work function of 3.20 eV for NbO and O–Ti nearest across (its joined cell's furthest atom, of O, moved 0.50 Å)"], "bonding": "shortest distance across 2.43 Å (O–Ti, the film's atom first); contacts within 1.17 times their covalent radii and 0.7 Å of both atoms' shortest: O–Ti 4.3 per nm² at 2.43–2.49 Å, Nb–Ti 25.0 per nm² at 2.68–3.24 Å", "structure": {"cell_A": [[5.95, 0.0, 0.0], [-2.975, 15.459, 0.0], [0.0, 0.0, 38.4]], "symbols": "Al Ti N Ti Al Ti N Ti Al Ti N Ti Al Ti N Ti Al Ti N Ti Al Ti N Ti Al Ti N Ti Al Ti N Ti Al Ti N Ti Al Ti N Ti Al Ti N Ti Al Ti N Ti Al Ti N Ti Al Ti N Ti Al Ti N Ti Al Ti N Ti Al Ti N Ti Al Ti N Ti Al Ti N Ti Al Ti N Ti Al Ti N Ti Al Ti N Ti Al Ti N Ti Al Ti N Ti Nb O O Nb Nb O Nb O O Nb Nb O Nb O O Nb Nb O Nb O O Nb Nb O Nb O O Nb Nb O Nb O O Nb Nb O Nb O O Nb Nb O Nb O O Nb Nb O Nb O O Nb Nb O Nb O O Nb Nb O Nb O O Nb Nb O Nb O O Nb Nb O Nb O O Nb Nb O Nb O O Nb Nb O Nb O O Nb Nb O", "substrate_atoms": 96, "positions_from_the_learned_potential_A": [[0.0, 1.71, 7.08], [1.49, 0.86, 9.31], [5.95, 0.0, 10.48], [-0.0, 1.72, 11.64], [1.49, 0.86, 13.84], [0.01, 1.72, 15.96], [0.01, 0.02, 17.13], [1.49, 0.94, 18.23], [2.98, 1.71, 7.08], [4.46, 0.86, 9.31], [2.97, 0.0, 10.48], [2.97, 1.72, 11.64], [4.46, 0.86, 13.84], [2.99, 1.71, 15.96], [2.97, 0.01, 17.09], [4.46, 0.85, 18.22], [1.49, 4.29, 7.08], [2.97, 3.43, 9.31], [1.49, 2.58, 10.48], [1.49, 4.29, 11.64], [2.98, 3.44, 13.84], [1.47, 4.32, 16.01], [1.5, 2.59, 17.07], [2.99, 3.44, 18.23], [0.0, 6.87, 7.08], [1.49, 6.01, 9.31], [-0.0, 5.15, 10.48], [-0.0, 6.87, 11.64], [1.49, 6.01, 13.84], [0.01, 6.87, 16.1], [-0.03, 5.12, 17.2], [1.38, 5.9, 18.54], [-1.49, 9.44, 7.08], [-0.0, 8.59, 9.31], [4.46, 7.73, 10.48], [-1.49, 9.45, 11.64], [-0.0, 8.59, 13.84], [-1.5, 9.44, 16.14], [-1.47, 7.71, 17.26], [0.07, 8.54, 18.41], [4.46, 4.29, 7.08], [-0.0, 3.43, 9.31], [4.46, 2.58, 10.48], [4.46, 4.29, 11.64], [-0.0, 3.44, 13.84], [4.46, 4.3, 16.0], [4.46, 2.56, 17.11], [0.0, 3.34, 18.26], [2.98, 6.87, 7.08], [4.46, 6.01, 9.31], [2.97, 5.15, 10.48], [2.97, 6.87, 11.64], [4.46, 6.01, 13.84], [2.96, 6.88, 16.11], [2.93, 5.14, 17.19], [4.41, 5.92, 18.37], [1.49, 9.44, 7.08], [2.97, 8.59, 9.31], [1.49, 7.73, 10.48], [1.49, 9.45, 11.64], [2.98, 8.59, 13.84], [1.5, 9.45, 16.15], [1.53, 7.68, 17.31], [3.08, 8.52, 18.6], [0.0, 12.02, 7.08], [1.49, 11.16, 9.31], [-0.0, 10.31, 10.48], [-0.0, 12.02, 11.64], [1.49, 11.16, 13.84], [0.01, 12.0, 16.12], [-0.03, 10.31, 17.27], [1.37, 11.22, 18.6], [-1.49, 14.6, 7.08], [-0.0, 13.74, 9.31], [-1.49, 12.88, 10.48], [-1.49, 14.6, 11.64], [-0.0, 13.74, 13.84], [-1.49, 14.58, 16.04], [-1.47, 12.91, 17.23], [0.08, 13.83, 18.33], [2.98, 12.02, 7.08], [-1.49, 11.16, 9.31], [2.97, 10.31, 10.48], [2.97, 12.02, 11.64], [-1.49, 11.16, 13.84], [2.96, 12.02, 16.14], [2.93, 10.29, 17.31], [-1.59, 11.21, 18.46], [1.49, 14.6, 7.08], [2.97, 13.74, 9.31], [1.49, 12.88, 10.48], [1.49, 14.6, 11.64], [2.98, 13.74, 13.84], [1.51, 14.57, 16.03], [1.53, 12.9, 17.26], [3.13, 13.88, 18.56], [0.8, 14.44, 31.2], [2.29, 0.53, 31.32], [-0.69, 12.89, 31.32], [-0.69, 12.89, 29.31], [2.3, 0.51, 29.31], [-2.18, 14.43, 29.17], [0.8, 14.44, 27.07], [2.29, 0.52, 27.14], [-0.69, 12.89, 27.14], [-0.61, 12.97, 25.04], [2.36, 0.44, 25.02], [-2.18, 14.44, 25.05], [0.79, 14.46, 23.0], [2.27, 0.52, 22.93], [-0.7, 12.89, 22.95], [-0.78, 12.79, 20.79], [2.5, 0.39, 20.73], [-2.29, 14.36, 20.79], [3.78, 5.17, 31.2], [2.29, 6.71, 31.32], [2.29, 3.61, 31.32], [2.28, 3.61, 29.31], [2.3, 6.7, 29.31], [0.8, 5.16, 29.17], [3.78, 5.16, 27.07], [2.29, 6.71, 27.14], [2.29, 3.61, 27.14], [2.28, 3.61, 25.03], [2.25, 6.73, 25.05], [0.8, 5.16, 25.06], [3.8, 5.12, 22.9], [2.29, 6.7, 22.97], [2.27, 3.65, 22.93], [1.95, 3.43, 20.73], [2.56, 6.59, 20.86], [0.88, 5.29, 20.77], [0.8, 2.08, 31.2], [-0.68, 3.62, 31.32], [5.26, 0.52, 31.32], [5.26, 0.52, 29.31], [-0.68, 3.61, 29.31], [3.77, 2.07, 29.17], [0.8, 2.07, 27.07], [-0.69, 3.62, 27.14], [5.26, 0.52, 27.14], [5.21, 0.48, 25.02], [5.23, 3.64, 25.03], [3.77, 2.06, 25.04], [0.79, 2.08, 22.85], [-0.67, 3.6, 22.94], [5.26, 0.5, 22.92], [5.56, 0.77, 20.72], [4.92, 3.88, 20.69], [3.76, 2.09, 20.97], [-2.17, 11.35, 31.2], [2.29, 12.89, 31.32], [2.29, 9.8, 31.32], [2.28, 9.8, 29.31], [2.3, 12.88, 29.31], [0.8, 11.34, 29.17], [-2.17, 11.34, 27.07], [2.29, 12.89, 27.14], [2.29, 9.8, 27.14], [2.21, 9.72, 25.06], [2.22, 12.97, 25.05], [0.8, 11.35, 25.03], [-2.16, 11.35, 22.85], [2.3, 12.9, 22.97], [2.29, 9.79, 22.99], [2.25, 9.8, 20.92], [2.27, 12.78, 20.9], [0.79, 11.3, 20.84], [0.8, 8.26, 31.2], [-0.68, 9.8, 31.32], [-0.69, 6.7, 31.32], [-0.69, 6.71, 29.31], [-0.68, 9.79, 29.31], [3.77, 8.25, 29.17], [0.8, 8.25, 27.07], [-0.69, 9.8, 27.14], [-0.69, 6.71, 27.14], [-0.63, 6.77, 25.04], [-0.61, 9.72, 25.05], [3.78, 8.25, 25.06], [0.79, 8.24, 23.02], [-0.69, 9.8, 22.97], [-0.67, 6.69, 22.95], [-0.53, 6.88, 20.78], [-0.76, 9.83, 20.81], [3.73, 8.3, 20.88]], "relaxed_positions_A": [[0.0, 1.71, 7.08], [1.49, 0.86, 9.31], [5.95, 0.0, 10.48], [-0.0, 1.72, 11.64], [1.49, 0.86, 13.84], [0.01, 1.71, 15.99], [0.01, 0.01, 17.16], [1.48, 0.94, 18.29], [2.98, 1.71, 7.08], [4.46, 0.86, 9.31], [2.97, 0.0, 10.48], [2.97, 1.72, 11.64], [4.46, 0.86, 13.84], [2.99, 1.71, 15.99], [2.97, 0.02, 17.14], [4.46, 0.88, 18.27], [1.49, 4.29, 7.08], [2.97, 3.43, 9.31], [1.49, 2.58, 10.48], [1.49, 4.29, 11.64], [2.98, 3.44, 13.84], [1.47, 4.31, 16.03], [1.51, 2.58, 17.11], [2.99, 3.43, 18.28], [0.0, 6.87, 7.08], [1.49, 6.01, 9.31], [-0.0, 5.15, 10.48], [-0.0, 6.87, 11.64], [1.49, 6.01, 13.84], [0.01, 6.86, 16.12], [-0.02, 5.12, 17.23], [1.4, 5.91, 18.52], [-1.49, 9.44, 7.08], [-0.0, 8.59, 9.31], [4.46, 7.73, 10.48], [-1.49, 9.45, 11.64], [0.0, 8.59, 13.84], [-1.5, 9.45, 16.17], [-1.47, 7.71, 17.3], [0.06, 8.54, 18.48], [4.46, 4.29, 7.08], [-0.0, 3.43, 9.31], [4.46, 2.58, 10.48], [4.46, 4.29, 11.64], [0.0, 3.44, 13.84], [4.45, 4.3, 16.03], [4.47, 2.57, 17.12], [0.01, 3.36, 18.3], [2.98, 6.87, 7.08], [4.46, 6.01, 9.31], [2.97, 5.15, 10.48], [2.97, 6.87, 11.64], [4.46, 6.01, 13.84], [2.96, 6.88, 16.13], [2.93, 5.14, 17.22], [4.41, 5.93, 18.41], [1.49, 9.44, 7.08], [2.97, 8.59, 9.31], [1.49, 7.73, 10.48], [1.49, 9.45, 11.64], [2.98, 8.59, 13.84], [1.5, 9.44, 16.18], [1.52, 7.69, 17.33], [3.08, 8.52, 18.59], [0.0, 12.02, 7.08], [1.49, 11.16, 9.31], [-0.0, 10.31, 10.48], [-0.0, 12.02, 11.64], [1.49, 11.16, 13.84], [0.0, 12.02, 16.15], [-0.02, 10.32, 17.31], [1.37, 11.21, 18.6], [-1.49, 14.6, 7.08], [-0.0, 13.74, 9.31], [-1.49, 12.88, 10.48], [-1.49, 14.6, 11.64], [0.0, 13.74, 13.84], [-1.49, 14.59, 16.06], [-1.47, 12.91, 17.26], [0.06, 13.83, 18.39], [2.98, 12.02, 7.08], [-1.49, 11.16, 9.31], [2.97, 10.31, 10.48], [2.97, 12.02, 11.64], [-1.49, 11.16, 13.84], [2.97, 12.02, 16.17], [2.94, 10.3, 17.35], [-1.56, 11.2, 18.51], [1.49, 14.6, 7.08], [2.97, 13.74, 9.31], [1.49, 12.88, 10.48], [1.49, 14.6, 11.64], [2.98, 13.74, 13.84], [1.5, 14.58, 16.06], [1.52, 12.9, 17.29], [3.09, 13.87, 18.52], [0.8, 14.46, 31.24], [2.29, 0.54, 31.37], [-0.69, 12.9, 31.37], [-0.69, 12.9, 29.36], [2.29, 0.53, 29.36], [-2.18, 14.45, 29.21], [0.8, 14.45, 27.11], [2.29, 0.54, 27.18], [-0.69, 12.9, 27.18], [-0.68, 12.92, 25.1], [2.3, 0.53, 25.08], [-2.17, 14.45, 25.07], [0.81, 14.47, 23.0], [2.27, 0.52, 23.0], [-0.68, 12.9, 23.02], [-0.74, 12.82, 20.84], [2.48, 0.44, 20.8], [-2.27, 14.4, 20.88], [3.78, 5.18, 31.24], [2.29, 6.72, 31.37], [2.29, 3.63, 31.37], [2.28, 3.63, 29.36], [2.29, 6.71, 29.36], [0.8, 5.17, 29.21], [3.78, 5.17, 27.11], [2.29, 6.72, 27.18], [2.29, 3.63, 27.18], [2.26, 3.62, 25.08], [2.31, 6.7, 25.1], [0.79, 5.17, 25.09], [3.76, 5.15, 23.0], [2.29, 6.73, 23.05], [2.26, 3.65, 23.02], [1.96, 3.41, 20.75], [2.5, 6.61, 20.93], [0.85, 5.28, 20.85], [0.8, 2.09, 31.24], [-0.69, 3.63, 31.37], [5.26, 0.53, 31.37], [5.26, 0.54, 29.36], [-0.68, 3.62, 29.36], [3.77, 2.08, 29.21], [0.8, 2.08, 27.11], [-0.69, 3.63, 27.18], [5.26, 0.54, 27.18], [5.28, 0.54, 25.08], [5.25, 3.62, 25.08], [3.77, 2.08, 25.07], [0.78, 2.09, 23.0], [-0.69, 3.65, 23.02], [5.27, 0.51, 23.01], [5.51, 0.77, 20.76], [4.95, 3.8, 20.78], [3.76, 2.1, 21.18], [-2.17, 11.36, 31.24], [2.29, 12.91, 31.37], [2.29, 9.81, 31.37], [2.28, 9.81, 29.36], [2.29, 12.89, 29.36], [0.8, 11.35, 29.21], [-2.17, 11.36, 27.11], [2.29, 12.9, 27.18], [2.29, 9.81, 27.18], [2.28, 9.81, 25.12], [2.28, 12.91, 25.1], [0.8, 11.36, 25.07], [-2.17, 11.36, 22.99], [2.29, 12.91, 23.05], [2.29, 9.81, 23.06], [2.22, 9.78, 20.99], [2.29, 12.83, 20.96], [0.83, 11.32, 20.96], [0.8, 8.27, 31.24], [-0.69, 9.81, 31.37], [-0.69, 6.72, 31.37], [-0.69, 6.72, 29.36], [-0.68, 9.8, 29.36], [3.77, 8.26, 29.21], [0.8, 8.26, 27.11], [-0.69, 9.81, 27.18], [-0.69, 6.72, 27.18], [-0.68, 6.72, 25.1], [-0.68, 9.8, 25.11], [3.78, 8.26, 25.08], [0.79, 8.25, 23.02], [-0.7, 9.8, 23.03], [-0.67, 6.7, 23.03], [-0.58, 6.87, 20.84], [-0.73, 9.83, 20.86], [3.71, 8.3, 20.96]], "largest_force_eV_per_A": 0.067}, "run_times": ["structure search with the learned potential PET-MAD and D3 (186 atoms): 452 s on 16 vCPUs (AMD EPYC).", "r²SCAN+rVV10 relaxation of a slab in our DFT code, 7 runs (90 to 186 atoms): 118 to 1,959 s each on 16 vCPUs (AMD EPYC, Intel Xeon).", "r²SCAN+rVV10 single point of a slab in our DFT code, 7 runs (90 to 186 atoms): 58 to 351 s each on 16 vCPUs (AMD EPYC)."]}